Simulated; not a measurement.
{"series": "Ions by the loss of Me from SnHMeₙ, in the gas", "what_changes": "the number of Me ligands, n", "about": "These values are gathered from the members' own records, and the series may have further members that aren't given here. A pair of members is compared in the methods that have both. The methods disagree on it if two put it in opposite orders, each by more than any stated margin, and it's otherwise too close to tell if one is within that margin. Signs are counted likewise. A percentage is null where the mean size is within the margin. Agreement between methods doesn't show that they're right.", "quantities": [{"quantity": "the threshold at 0 K of dissociative attachment, with the electron on what is lost, in eV", "methods_and_checks": ["A threshold is the least energy that an electron has to bring for the parts at rest, with no barrier or resonance calculated, and a negative one means that the step gives out energy. Single points in PySCF, in a triple-zeta basis with diffuse functions (quadruple zeta for CCSD(T)), on ωB97X-D3(BJ) structures, with a shared spin–orbit shift and, unless the value is vertical, zero-point energy. A member may never have been made. Each ion has the lowest form that any start reached. Other isomers weren't searched for, and may lie lower. Thresholds of attachment aren't checked against measurements."], "members": [{"member": "e⁻ + SnHMe → SnH + CH3⁻", "ωB97M-V": 2.25, "PBE0-D3(BJ)": 2.33, "r²SCAN-D4": 2.24, "B2GP-PLYP-D3(BJ)": 2.31, "CCSD(T)": 2.25}, {"member": "e⁻ + SnHMe2 → SnHMe + CH3⁻", "ωB97M-V": 1.67, "PBE0-D3(BJ)": 1.82, "r²SCAN-D4": 1.8, "B2GP-PLYP-D3(BJ)": 1.69, "CCSD(T)": 1.63}, {"member": "e⁻ + SnHMe3 → SnHMe2 + CH3⁻", "ωB97M-V": 2.91, "PBE0-D3(BJ)": 2.95, "r²SCAN-D4": 2.81, "B2GP-PLYP-D3(BJ)": 2.95, "CCSD(T)": 2.93}], "agreement": {"margin": 0.05, "all methods": {"on_each_member's_sign": {"agree": 3, "disagree": 0}, "on_each_pair's_order": {"agree": 3, "disagree": 0}}, "PBE0-D3(BJ) against ωB97M-V": {"on_each_member's_sign": {"agree": 3, "disagree": 0}, "on_each_pair's_order": {"agree": 3, "disagree": 0}, "mean_difference": 0.09, "mean_absolute_difference_as_percent_of_the_mean_size": 4.0, "mean_absolute_difference_in_changes_between_members_as_percent_of_their_mean_size": 8.9}, "r²SCAN-D4 against ωB97M-V": {"on_each_member's_sign": {"agree": 3, "disagree": 0}, "on_each_pair's_order": {"agree": 3, "disagree": 0}, "mean_difference": 0.00667, "mean_absolute_difference_as_percent_of_the_mean_size": 3.5, "mean_absolute_difference_in_changes_between_members_as_percent_of_their_mean_size": 18.5}, "B2GP-PLYP-D3(BJ) against ωB97M-V": {"on_each_member's_sign": {"agree": 3, "disagree": 0}, "on_each_pair's_order": {"agree": 3, "disagree": 0}, "mean_difference": 0.04, "mean_absolute_difference_as_percent_of_the_mean_size": 1.8, "mean_absolute_difference_in_changes_between_members_as_percent_of_their_mean_size": 3.2}, "CCSD(T) against ωB97M-V": {"on_each_member's_sign": {"agree": 3, "disagree": 0}, "on_each_pair's_order": {"agree": 3, "disagree": 0}, "mean_difference": -0.00667, "mean_absolute_difference_as_percent_of_the_mean_size": 0.9, "mean_absolute_difference_in_changes_between_members_as_percent_of_their_mean_size": 4.8}}}, {"quantity": "the threshold at 0 K of dissociative ionisation, in eV", "methods_and_checks": ["A threshold is the least energy that an electron has to bring for the parts at rest, with no barrier or resonance calculated, and a negative one means that the step gives out energy. Single points in PySCF, in a triple-zeta basis with diffuse functions (quadruple zeta for CCSD(T)), on ωB97X-D3(BJ) structures, with a shared spin–orbit shift and, unless the value is vertical, zero-point energy. A member may never have been made. Each ion has the lowest form that any start reached. Other isomers weren't searched for, and may lie lower. The check that follows covers only the members that are marked as within it. On 16 measured thresholds of dissociative ionisation (of halomethanes, three hydrides and three carbonyls), ωB97M-V is off by a mean of 0.25 eV (2.1%), which passes the limit of 3% that was set beforehand, as do its trends."], "members": [{"member": "e⁻ + SnHMe → SnH⁺ + CH3 + 2 e⁻", "ωB97M-V": 9.58, "PBE0-D3(BJ)": 9.61, "r²SCAN-D4": 9.58, "B2GP-PLYP-D3(BJ)": 9.53, "CCSD(T)": 9.6}, {"member": "e⁻ + SnHMe2 → SnHMe⁺ (rearranged) + CH3 + 2 e⁻", "note": "SnHMe⁺ has 1 stretched or broken Sn–H bond (2.51 Å) and 1 new C–H contact at a bonding distance (1.10 Å). So this value isn't comparable with an intact ion's.", "ωB97M-V": 8.85, "PBE0-D3(BJ)": 8.9, "r²SCAN-D4": 8.88, "B2GP-PLYP-D3(BJ)": 8.74, "CCSD(T)": 8.9}, {"member": "e⁻ + SnHMe3 → SnHMe2⁺ + CH3 + 2 e⁻", "ωB97M-V": 9.62, "PBE0-D3(BJ)": 9.54, "r²SCAN-D4": 9.45, "B2GP-PLYP-D3(BJ)": 9.54, "CCSD(T)": 9.7}], "agreement": {"margin": 0.05, "all methods": {"on_each_member's_sign": {"agree": 3, "disagree": 0}, "on_each_pair's_order": {"agree": 2, "disagree": 1}}, "PBE0-D3(BJ) against ωB97M-V": {"on_each_member's_sign": {"agree": 3, "disagree": 0}, "on_each_pair's_order": {"agree": 2, "disagree": 0, "too_close_to_tell": 1}, "mean_difference": 0.0, "mean_absolute_difference_as_percent_of_the_mean_size": 0.6, "mean_absolute_difference_in_changes_between_members_as_percent_of_their_mean_size": 16.9}, "r²SCAN-D4 against ωB97M-V": {"on_each_member's_sign": {"agree": 3, "disagree": 0}, "on_each_pair's_order": {"agree": 2, "disagree": 0, "too_close_to_tell": 1}, "mean_difference": -0.0467, "mean_absolute_difference_as_percent_of_the_mean_size": 0.7, "mean_absolute_difference_in_changes_between_members_as_percent_of_their_mean_size": 26.0}, "B2GP-PLYP-D3(BJ) against ωB97M-V": {"on_each_member's_sign": {"agree": 3, "disagree": 0}, "on_each_pair's_order": {"agree": 2, "disagree": 0, "too_close_to_tell": 1}, "mean_difference": -0.08, "mean_absolute_difference_as_percent_of_the_mean_size": 0.9, "mean_absolute_difference_in_changes_between_members_as_percent_of_their_mean_size": 7.8}, "CCSD(T) against ωB97M-V": {"on_each_member's_sign": {"agree": 3, "disagree": 0}, "on_each_pair's_order": {"agree": 2, "disagree": 0, "too_close_to_tell": 1}, "mean_difference": 0.05, "mean_absolute_difference_as_percent_of_the_mean_size": 0.5, "mean_absolute_difference_in_changes_between_members_as_percent_of_their_mean_size": 7.8}}}, {"quantity": "the threshold at 0 K of dissociative attachment, with the electron on what remains, in eV", "methods_and_checks": ["A threshold is the least energy that an electron has to bring for the parts at rest, with no barrier or resonance calculated, and a negative one means that the step gives out energy. Single points in PySCF, in a triple-zeta basis with diffuse functions (quadruple zeta for CCSD(T)), on ωB97X-D3(BJ) structures, with a shared spin–orbit shift and, unless the value is vertical, zero-point energy. A member may never have been made. Each ion has the lowest form that any start reached. Other isomers weren't searched for, and may lie lower. Thresholds of attachment aren't checked against measurements."], "members": [{"member": "e⁻ + SnHMe → SnH⁻ + CH3", "ωB97M-V": 1.22, "PBE0-D3(BJ)": 1.05, "r²SCAN-D4": 0.79, "B2GP-PLYP-D3(BJ)": 1.18, "CCSD(T)": 1.13}, {"member": "e⁻ + SnHMe2 → SnHMe⁻ + CH3", "ωB97M-V": 0.81, "PBE0-D3(BJ)": 0.76, "r²SCAN-D4": 0.57, "B2GP-PLYP-D3(BJ)": 0.75, "CCSD(T)": 0.73}, {"member": "e⁻ + SnHMe3 → SnHMe2⁻ + CH3", "ωB97M-V": 1.36, "PBE0-D3(BJ)": 1.34, "r²SCAN-D4": 1.12, "B2GP-PLYP-D3(BJ)": 1.31, "CCSD(T)": 1.33}], "agreement": {"margin": 0.05, "all methods": {"on_each_member's_sign": {"agree": 3, "disagree": 0}, "on_each_pair's_order": {"agree": 3, "disagree": 0}}, "PBE0-D3(BJ) against ωB97M-V": {"on_each_member's_sign": {"agree": 3, "disagree": 0}, "on_each_pair's_order": {"agree": 3, "disagree": 0}, "mean_difference": -0.08, "mean_absolute_difference_as_percent_of_the_mean_size": 7.1, "mean_absolute_difference_in_changes_between_members_as_percent_of_their_mean_size": 27.3}, "r²SCAN-D4 against ωB97M-V": {"on_each_member's_sign": {"agree": 3, "disagree": 0}, "on_each_pair's_order": {"agree": 3, "disagree": 0}, "mean_difference": -0.303, "mean_absolute_difference_as_percent_of_the_mean_size": 26.8, "mean_absolute_difference_in_changes_between_members_as_percent_of_their_mean_size": 34.5}, "B2GP-PLYP-D3(BJ) against ωB97M-V": {"on_each_member's_sign": {"agree": 3, "disagree": 0}, "on_each_pair's_order": {"agree": 3, "disagree": 0}, "mean_difference": -0.05, "mean_absolute_difference_as_percent_of_the_mean_size": 4.4, "mean_absolute_difference_in_changes_between_members_as_percent_of_their_mean_size": 3.6}, "CCSD(T) against ωB97M-V": {"on_each_member's_sign": {"agree": 3, "disagree": 0}, "on_each_pair's_order": {"agree": 3, "disagree": 0}, "mean_difference": -0.0667, "mean_absolute_difference_as_percent_of_the_mean_size": 5.9, "mean_absolute_difference_in_changes_between_members_as_percent_of_their_mean_size": 10.9}}}]}